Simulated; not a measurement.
{"formula": "Ca3SbO6", "space_group": "R-3", "property": "vacancy", "of": {"defect": "Ca vacancy", "charge": 0}, "method": {"name": "r²SCAN supercell, relaxed in a fixed cell", "program": "dft", "known_error": "In 25 pure metals the vacancy's energy was 0.3 eV from the measured one on average and up to 1.1 eV off; no alloy or metallic compound was checked, and of magnetic compounds only two oxides, whose O vacancies were 0.3 and 0.9 eV too high."}, "notes": ["It is in a ferromagnetic supercell of 60 atoms that repeats every 9.5 Å.", "In the compound the chemical potential of Ca is at most its element's, and wherever it is lower, the vacancy costs less by as much.", "The values leave out spin–orbit coupling.", "The remaining notes are on the crystal's structure and ground state.", "r²SCAN can give a metal moments that are too large, or that the real one lacks, and can choose the wrong order."], "caution": "The crystal's structure or ground state is in some doubt; see the notes after the results.", "structure": {"cell": {"a": 9.488, "c": 11.078}, "sites": [["Ca", "18f", 0.0381, 0.2682, 0.2073], ["Sb", "3a", 0, 0, 0], ["Sb", "3b", 0, 0, 0.5], ["O", "18f", 0.026, 0.1783, 0.8918], ["O", "18f", 0.0288, 0.1906, 0.4045]], "relaxed_in": "r²SCAN", "starting_structure": "a calculated one from the Alexandria database"}, "values": {"formation_energy_with_its_atom_put_in_its_element_eV": 7.15, "the_same_with_no_atom_moved_eV": 10.53, "element_as": "fcc Ca (space group Fm-3m)", "change_of_net_moment_muB": -4.2}, "ground_state": {"method": "r²SCAN", "program": "dft", "energy_above_hull_meV_per_atom": 56, "magnetic_order": "ferromagnetic"}, "notes_on_the_results": {"notes": ["Relaxing moves the nearest atoms: 6 O by between 1.02 Å inwards and 0.19 Å outwards. That counts only the distance from the site, and the whole move is up to 1.83 Å. The distances that shorten by 0.4 Å or more, to under 3.6 Å, are 2 O–O from 3.10 to 1.28 Å, 1 Ca–O from 3.59 to 3.17 Å, 1 Ca–O from 4.56 to 3.56 Å, 1 O–Sb from 4.76 to 3.11 Å, 1 O–O from 3.37 to 2.58 Å, 1 O–O from 3.18 to 2.68 Å and 7 more, which may include new bonds.", "A learned potential (PET-OMat) gave DFT its first guess. It also pushed the atoms around this vacancy to look for other minima, and the lowest that it reached in that way led DFT to the form that counts. Such a search can miss a still lower one. Also relaxed: the same site from the undistorted crystal, 2.43 eV higher (its largest move is O's 0.57 Å). That comparison is only on the relaxation's coarser k-points.", "The remaining notes are on the crystal's structure and ground state.", "The crystal's carriers and moments are those of holes in its anions' p bands. A functional without exact exchange spreads such holes too far, and so can a hybrid on the same symmetric structure. A real crystal would probably trap them, on single anions or in bonds between two, and not be a magnetic metal."]}, "run_times": {"this_property": ["The learned potential PET-OMat, relaxations of a supercell with a vacancy (59 atoms, 1 defect position): 97 s on 16 vCPUs (AMD EPYC).", "r²SCAN relaxation in a fixed cell, 3 runs (18 k-points, spin-polarised): from 79 s (60 atoms, 8 steps) to 3.7 min (59 atoms, 20 steps) on 16 vCPUs (AMD EPYC), summing to 8.1 min.", "r²SCAN single point, 3 runs (spin-polarised): from 2.2 min (59 atoms, 18 k-points) to 6.9 min (59 atoms, 180 k-points) on 16 vCPUs, summing to 11 min.", "r²SCAN single point (20 atoms, 54 k-points, spin-polarised): 27 s on 4 vCPUs (Intel Xeon).", "Together these used 5.7 vCPU-hours.", "Its runs, timed or not, include those on the perfect crystal, but not any shared ones behind its element's energy."]}}